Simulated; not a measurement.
{"subject": "Diffusion of one Nb adatom on one layer of pseudomorphic Nb on W(110)", "series": ["Adatoms on one layer of pseudomorphic Nb on W(110), in which the adatom changes", "Nb adatoms on W(110), with a pseudomorphic cap beneath them, in which the cap changes"], "substrate": "The cell has Nb₁₆W₄₈ and one adatom, in 10.95 × 10.95 Å at 109°, and is 22.2 Å high. It was cut from the bcc crystal (a = 3.162 Å in r²SCAN+rVV10), with close-packed rows along x, and its lowest 32 atoms are held. The added element's arrangement is a chosen model, begun on the sites that continue the metal's own stacking, and wasn't compared with others, such as mixed, clustered or misfitted ones. The clean slab was relaxed in each semilocal method, also from one random shake, which found nothing lower by over 0.02 eV. No other reconstruction was tried, whatever the real face does.", "method": {"r²SCAN+rVV10": "Plane-wave PAW in the DFT code, with a cutoff of 450 eV (the middle of a smooth one), 3 × 3 k-points centred on Γ, Gaussian smearing of 0.15 eV extrapolated to zero, and a dipole correction. Spin is collinear, with a free moment. Each site and saddle is converged to 0.03 eV/Å on DFT's own forces, and each saddle's DFT curvature along its path is negative or nearly zero, unless a doubt says otherwise. Forces had an SCF tolerance of 1e-6 eV an atom, which is looser than the default. Each energy had the default, and the program's search for lower electronic states.", "PBEsol": "Converged in the same way at its own lattice constant (-0.2%), with a cutoff of 420 eV. Its points began at r²SCAN+rVV10's, and it had no search of its own for other sites or paths.", "RPBE": "Converged in the same way at its own lattice constant (+1.1%), with a cutoff of 420 eV. Its points began at r²SCAN+rVV10's, and it had no search of its own for other sites or paths.", "search": "The learned potential PET-MAD-S v1.6.0 and then PET-OMat-S v1.0.0, corrected to this case's 12 r²SCAN+rVV10 points, proposed the structures. From 6 unlike places it found 1 site and traced 2 paths between sites, and 2 exchanges with one surface atom, of which DFT followed the lowest if it came within about 0.6 eV of the hops. Every energy here is DFT's, but which sites a saddle joins, and the stability of each point in other directions, rest on that corrected potential. An exchange that DFT didn't follow can still end far below the adatom's lowest site.", "left_out": "The energies have no zero-point or thermal part, and no spin–orbit coupling. The cell is neutral, and the surface has no defects but those named."}, "known_errors": ["No measurement on a strained, capped, alloyed or partly covered metal was compared. Against 87 measured barriers on flat faces, mostly of metals, r²SCAN+rVV10's median error is 26% (0.08 eV), more often too high than too low, which misses our mark of 20%. Between cases that share an adatom or a substrate and differ by over 0.1 eV, it has the right order in 169 of 186 pairs, with a mean error of 47% of the mean difference. The measurements have errors too, and those of different laboratories sometimes differ severalfold. On the 67 that all three have, the median errors are 25% in r²SCAN+rVV10, 26% in PBEsol and 19% in RPBE.", "Against 26 measured adsorption energies of metal atoms, nearly all on metals, r²SCAN+rVV10's median error is 26% (0.53 eV; always guessing the measured median gives 15%), and it binds too strongly in 21. That misses our mark of 10%.", "A harder search from other starts, begun on another potential, was made for 24 random cases of this sort. It changed none of 31 barriers by over 0.03 eV, and 2 more had a value in only one of the searches. Rearranged structures are only met by chance, and it met one over 0.1 eV below the usual search's lowest in 1 of those cases. In one its lowest site was 1.6 eV (20%) higher.", "In 15 random cases on flat metals, two more layers with a finer k-mesh and more vacuum changed barriers by a mean of 0.01 eV (2% of their mean size) and at most 0.03 eV, and adsorption energies by a mean of 0.04 eV (1% or less of their mean size) and at most 0.14 eV. In 1 case the larger cell gave no barrier. In one more the two cells' lowest sites were unlike structures, 2.8 eV apart.", "In 11 random cases on flat metals, a wider cell changed barriers by a mean of 0.01 eV (3% of their mean size) and at most 0.07 eV, and adsorption energies by a mean of 0.04 eV (1% of their mean size) and at most 0.11 eV. In one more the two cells' lowest sites were unlike structures, 1.1 eV apart."], "meanings": "An adsorption energy is from the clean slab and the free atom, and is negative where the atom binds. A barrier for hopping is the highest saddle on the lowest route that was found from the adatom's lowest site to a copy of it, less that site's energy. A structure counts as rearranged, and not as a site, if an atom of the slab has left its place, or if the adatom lies over 2 Å below where it would touch the slab from above (by covalent radii).", "energies_eV": {"barrier for hopping, in the easiest direction": {"r²SCAN+rVV10": 0.288, "PBEsol": 0.278, "RPBE": 0.294}, "adsorption energy": {"r²SCAN+rVV10": -5.109, "PBEsol": -5.742, "RPBE": -4.78}}, "agreement_between_methods": ["The barrier for hopping spans 0.016 eV among these 3 methods, or 6% of their mean size.", "The adsorption energy spans 0.962 eV among these 3 methods, or 18% of their mean size.", "They agree on the sign of each energy that more than one of them gives."], "rates_per_second": {"about": "At 25, 100, 250 and 400 °C, for crossing one copy of that saddle from the site that its barrier counts from, by transition-state theory with no tunnelling or recrossing. Every method takes r²SCAN+rVV10's prefactors, which treat the adatom alone, on a held slab, as a quantum harmonic oscillator. The prefactors haven't been checked against measurements, and an error of 0.1 eV in a barrier changes a rate 49-fold at 25 °C and 5.6-fold at 400 °C.", "hopping, in the easiest direction": {"prefactor": "2.0e12, 2.0e12, 2.0e12, 2.0e12 (from vibrations of 1.5, 2.7 and 5.3 THz at the site, and 2.3 and 4.9 THz across the saddle)", "r²SCAN+rVV10": "2.7e7, 2.5e8, 3.3e9, 1.4e10", "PBEsol": "4.0e7, 3.5e8, 4.1e9, 1.6e10", "RPBE": "2.1e7, 2.1e8, 2.9e9, 1.2e10", "fastest_over_slowest": "1.9, 1.6, 1.4, 1.3"}}, "routes_in_r²SCAN+rVV10": {"barrier for hopping, in the easiest direction": "Routes of this height span the whole plane. On the corrected potential one of them has 1 move, of 2.7 Å, and advances by (2.7, 0.0) Å."}, "sites_and_saddles_in_r²SCAN+rVV10": {"lowest site": {"place": "a long bridge (the lattice's own site)", "nearest_neighbours_A": "2 Nb at 2.61, 2 Nb at 3.00", "height_over_the_clean_slab's_outermost_atom_A": 2.03, "most_displaced_atom_of_the_slab": "Nb, by 0.06 Å", "adatom's_Bader_charge_e": -0.1, "adatom's_Hirshfeld_moment_muB": 1.69, "cell's_moment_muB": 1.93, "change_in_the_work_function_eV": -0.49, "atoms_around_the_adatom_A": "Nb 0.00 0.00 0.00; Nb -0.92 -1.30 -2.07; Nb 0.92 1.30 -2.07; Nb 1.84 -1.30 -1.98; Nb -1.84 1.30 -1.98; W 0.00 0.00 -4.31"}, "saddle of the hop": {"energy_over_the_lowest_site_eV": 0.288, "place": "a short bridge", "nearest_neighbours_A": "2 Nb at 2.56", "height_over_the_clean_slab's_outermost_atom_A": 2.06, "most_displaced_atom_of_the_slab": "Nb, by 0.09 Å", "adatom's_Bader_charge_e": -0.07, "adatom's_Hirshfeld_moment_muB": 1.84, "cell's_moment_muB": 1.46, "change_in_the_work_function_eV": -0.5, "adatom's_rough_share_of_the_motion_along_the_path": 0.96, "atoms_around_the_adatom_A": "Nb 0.00 0.00 0.00; Nb -0.49 1.35 -2.12; Nb 0.49 -1.36 -2.11; Nb 2.24 1.24 -2.00; Nb -2.25 -1.24 -2.00; Nb 3.22 -1.32 -2.02; Nb -3.22 1.32 -2.02"}}, "clean_surface": {"work_function_eV": {"r²SCAN+rVV10": 4.7, "PBEsol": 4.6, "RPBE": 4.36}, "top_layer's_d_band_centre_from_the_Fermi_level_eV": {"r²SCAN+rVV10": {"Nb": 0.77}}}, "free_atom": {"moment_muB": {"r²SCAN+rVV10": 5.0, "PBEsol": 5.0, "RPBE": 5.0}, "has_fractional_occupations_in": ["PBEsol"]}, "run_times": ["r²SCAN+rVV10 relaxation of a bulk metal in the DFT code (1 atoms): 9 s on 8 vCPUs (AMD EPYC).", "r²SCAN+rVV10 relaxation of a clean slab (64 atoms): 534 s on 16 vCPUs (AMD EPYC).", "search for sites and paths on the learned potential PET-MAD-S v1.6.0 (65 atoms): 142 s on 8 vCPUs (Intel Xeon).", "r²SCAN+rVV10 single points that steer the search in the DFT code, 3 runs (65 atoms): 160 to 458 s each on 16 vCPUs (AMD EPYC, Intel Xeon).", "search for sites and paths on the learned potential PET-OMat-S v1.0.0, corrected to the DFT points so far, 2 runs (65 atoms): 239 to 253 s each on 8 vCPUs (AMD EPYC, Intel Xeon).", "r²SCAN+rVV10 points that settle a minimum, and its search for lower states, in the DFT code (65 atoms): 1,589 s on 16 vCPUs (Intel Xeon).", "r²SCAN+rVV10 points that settle a saddle, and its search for lower states, in the DFT code (65 atoms): 1,058 s on 16 vCPUs (Intel Xeon).", "r²SCAN+rVV10 single point of a clean slab, with the search for lower states, in the DFT code (64 atoms): 1,293 s on 16 vCPUs (Intel Xeon).", "r²SCAN+rVV10 states of a free atom in the DFT code (1 atoms): 89 s on 8 vCPUs (AMD EPYC).", "r²SCAN+rVV10 single points for the adatom's vibrations in the DFT code, 2 runs (65 atoms): 774 to 1,071 s each on 16 vCPUs (Intel Xeon, Intel Xeon 6975P-C).", "PBEsol relaxation of a bulk metal in the DFT code (1 atoms): 8 s on 8 vCPUs (AMD EPYC).", "PBEsol relaxation of a clean slab, 2 runs (64 atoms): 19 to 190 s each on 16 vCPUs (AMD EPYC).", "PBEsol single point of a clean slab, with the search for lower states, in the DFT code (64 atoms): 355 s on 16 vCPUs (Intel Xeon).", "PBEsol states of a free atom in the DFT code (1 atoms): 28 s on 8 vCPUs (AMD EPYC).", "PBEsol points that settle a minimum, and its search for lower states, in the DFT code (65 atoms): 368 s on 16 vCPUs (AMD EPYC).", "PBEsol points that settle a saddle, and its search for lower states, in the DFT code (65 atoms): 531 s on 16 vCPUs (Intel Xeon 6975P-C).", "RPBE relaxation of a bulk metal in the DFT code (1 atoms): 7 s on 8 vCPUs (AMD EPYC).", "RPBE relaxation of a clean slab, 2 runs (64 atoms): 19 to 209 s each on 16 vCPUs (AMD EPYC).", "RPBE single point of a clean slab, with the search for lower states, in the DFT code (64 atoms): 625 s on 16 vCPUs (Intel Xeon).", "RPBE states of a free atom in the DFT code (1 atoms): 17 s on 8 vCPUs (AMD EPYC).", "RPBE points that settle a minimum, and its search for lower states, in the DFT code (65 atoms): 602 s on 16 vCPUs (Intel Xeon).", "RPBE points that settle a saddle, and its search for lower states, in the DFT code (65 atoms): 654 s on 16 vCPUs (AMD EPYC)."]}